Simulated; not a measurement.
{"formula": "Ti3InC", "space_group": "Pm-3m", "property": "orbital make-up of the electronic states", "method": {"name": "r²SCAN, with Löwdin's projections of the states", "program": "our DFT code", "known_error": "In our tests on 61 crystals, our DFT code and VASP agreed within 0.05 eV on a centre and 1 point on a share nine times in ten, but another choice of orbitals often changes a share by 10 to 60% of itself, and typically moves a centre by 0.1 eV, or by 0.3 for an early metal's d and 0.7 for a metal's p."}, "notes": ["Our DFT code projects the states on free atoms' orbitals, made orthogonal by Löwdin's method, and our own script averages over energy, so counts and shares are approximate.", "A shell's centre is the mean energy of the middle 80% of its filled states, over all its element's atoms, and its marks are the means around their 10% and 90% points. Its count includes its share of the bonds, so a formally empty shell has one too.", "Energies are from the Fermi level, and states are counted down to −17 eV. A shell may have gaps between its marks, so its centre is a mean and needn't be a level. Weight in a distant band can pull a mark far out, and the centre too.", "Densities of states are of both spins, and are converged to about 5%, except beside narrow peaks and in dips. Those at the Fermi level are averaged over about 0.1 eV, so beside a steep edge they take in its tail.", "The rest of the states lies in shells that aren't named, such as most elements' outer s, or in no orbital, as between the atoms. Most metals' empty p shells aren't projected on, so their neighbours' counts and shares take in part of that weight.", "These states are calculated without spin–orbit coupling, which would split In 5p."], "structure": {"cell": {"a": 4.232}, "sites": [["Ti", "3c", 0, 0.5, 0.5], ["In", "1a", 0, 0, 0], ["C", "1b", 0.5, 0.5, 0.5]], "relaxed_in": "r²SCAN", "starting_structure": "a calculated one from the Materials Project"}, "values": {"filled_shells": {"Ti 3d": {"electrons_per_atom": 2.9, "centre_eV": -2.14, "lower_mark_eV": -5.8, "upper_mark_eV": -0.3}, "In 5s": {"electrons_per_atom": 1.2, "centre_eV": -6.66, "lower_mark_eV": -7.5, "upper_mark_eV": -4.4}, "In 5p": {"electrons_per_atom": 2.7, "centre_eV": -2.59, "lower_mark_eV": -5.1, "upper_mark_eV": -1.7}, "C 2p": {"electrons_per_atom": 3.4, "centre_eV": -3.81, "lower_mark_eV": -5.3, "upper_mark_eV": -2.5}}, "states_at_the_fermi_level_per_eV_per_atom": 0.63, "mean_states_per_eV_per_atom_in_ranges_from_the_fermi_level": {"−1.5 to 0 eV": 0.41, "−0.3 to 0 eV": 0.63, "0 to 0.3 eV": 0.62, "0 to 1.5 eV": 1.04}, "shares_at_the_fermi_level_percent": {"Ti 3d": 95, "C 2p": 1, "In 5p": 1, "the rest": 3}, "states_at_the_fermi_level_per_eV_per_atom_of_its_element": {"Ti 3d": 0.99, "In 5s": 0.0, "In 5p": 0.023, "C 2p": 0.028}}, "ground_state": {"method": "r²SCAN", "program": "our DFT code", "energy_above_hull_meV_per_atom": 0, "magnetic_order": "none"}, "notes_on_the_results": {"notes": ["Within 1.5 eV of the Fermi level the density of states, per eV and atom and averaged over about 0.1 eV, is highest (2.11) at +0.60 eV. It stays above half of that from +0.43 to +0.83 eV. Within 1.5 eV of the Fermi level it is lowest (0.11) at −1.35 eV."]}, "run_times": {"this_property": ["Our DFT code, r²SCAN single point with density of states (5 atoms, 9×9×9 k-mesh, 16×16×16 k-mesh for the density of states): 7 s on 4 vCPUs (AMD EPYC)."]}}